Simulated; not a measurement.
{"formula": "DyWB4", "space_group": "Pbam", "property": "lattice thermal conductivity", "of": {"temperature_K": 600}, "method": {"name": "the phonons' Boltzmann equation with three-phonon, four-phonon and isotope scattering, and wave-like tunnelling between branches, on forces from r²SCAN", "program": "Our DFT code, phono3py 4.13 and FourPhonon 1.3, with our own scripts for the force constants", "known_error": "In our test of r²SCAN near 300 K on 44 crystals that are bonded in three dimensions, it lay typically 13% above single crystals' measured values and 50% above polycrystals', and one in ten was off by a factor of 2."}, "notes": ["The conductivity is a mean over directions, for the perfect lattice as it is at 0 K, whether or not that survives to this temperature.", "The force constants were fitted to the forces in 58 randomly displaced supercells, with Born charges found by perturbation theory in our DFT code with r²SCAN.", "The strongest bonds set the cubic forces' share, which says little of a loosely held atom.", "The carriers' medians are weighted by the heat that each mode carries, and that of the free path needn't be the product of the other two. These medians follow whichever modes still carry the heat, so more scattering can raise them.", "Branches are counted from the lowest at each wavevector.", "The phonons' mesh has 273 wavevectors, and a listed mode's share of the heat is that of all its equivalent wavevectors together. The modes nearest Γ also stand for the longer waves that the mesh misses, so their shares, and those of the lowest frequencies, depend on the mesh.", "Tunnelling between branches is in the conductivity, and is left out of the shares of the heat and of the medians.", "The crystal is taken as perfectly ordered, and any mixing of its elements on one kind of site, as in a solid solution, would usually lower the conductivity, and greatly if their masses differ widely.", "The 4f levels of Dy, which scatter phonons and hold heat in a real crystal, are left out.", "Wavevectors q are in the reciprocal axes of the conventional cell.", "Our tests of these vibrations against measurement had no crystal with a partly filled 4f shell in the core.", "The values leave out spin–orbit coupling.", "The remaining notes are on the crystal's structure and ground state.", "Dy is calculated as trivalent, with its 4f electrons held in the core, so their moment and levels are left out. Its PAW file is pslibrary's, regenerated with an added f projector that was set by agreement with VASP.", "In an intermetallic compound, boride, carbide or silicide of a transition metal, the gap in r²SCAN can be too wide as well as too narrow.", "The ground state's values with spin–orbit coupling are our DFT code's without it, plus the changes that VASP finds in r²SCAN, since our DFT code can't add it with our PAW files that hold 4f electrons in the core."], "values": {"conductivity_W_per_m_K": 15, "conductivity_by_axis_W_per_m_K": {"a": 14, "b": 13, "c": 18}, "isotopically_pure_conductivity_W_per_m_K": 16, "conductivity_in_100_nm_grains_W_per_m_K": 8.0, "conductivity_by_axis_within_one_100_nm_grain_W_per_m_K": {"a": 8.8, "b": 7.2, "c": 8.1}, "frequency_below_which_heat_is_carried_in_100_nm_grains_cm-1": {"50%": 104, "90%": 412}, "percent_of_heat_by_the_lowest_three_branches_in_100_nm_grains": 53, "lattice_thermal_diffusivity_mm2_per_s": 4.3, "isochoric_heat_capacity_MJ_per_m3_K": 3.47, "heat_carriers": {"median_free_path_nm": 87, "median_speed_km_per_s": 3.9, "median_lifetime_ps": 22, "percent_of_heat_capacity_that_carries_half_the_heat": 0.67}, "frequency_below_which_heat_is_carried_cm-1": {"50%": 87, "90%": 153}, "percent_of_heat_by_frequency_cm-1": {"0 to 50": 17, "50 to 100": 46, "100 to 150": 26, "150 to 200": 4, "200 to 250": 0, "250 to 300": 0, "300 to 350": 0, "350 to 400": 1, "400 to 450": 2, "over 450": 4}, "percent_of_heat_by_branch": {"1": 21, "2": 18, "3": 28, "4": 5, "5": 8, "6": 2, "7 to 72": 17}, "modes_that_carry_the_most_heat": [{"branch": 3, "at": "q = (0, 0, 1/13)", "equivalent_wavevectors": 2, "frequency_cm-1": 46, "speed_km_per_s": 6.4, "lifetime_ps": 160, "percent_of_heat": 7.8}, {"branch": 3, "at": "q = (0, 0, 2/13)", "equivalent_wavevectors": 2, "frequency_cm-1": 89, "speed_km_per_s": 5.7, "lifetime_ps": 84, "percent_of_heat": 2.8}, {"branch": 3, "at": "q = (1/7, 0, 1/13)", "equivalent_wavevectors": 4, "frequency_cm-1": 71, "speed_km_per_s": 6.0, "lifetime_ps": 28, "percent_of_heat": 2.4}, {"branch": 3, "at": "q = (0, 1/3, 1/13)", "equivalent_wavevectors": 4, "frequency_cm-1": 79, "speed_km_per_s": 5.6, "lifetime_ps": 25, "percent_of_heat": 2.2}, {"branch": 1, "at": "q = (1/7, 1/3, 1/13)", "equivalent_wavevectors": 8, "frequency_cm-1": 60, "speed_km_per_s": 3.9, "lifetime_ps": 31, "percent_of_heat": 2.2}, {"branch": 3, "at": "q = (0, 1/3, 0)", "equivalent_wavevectors": 2, "frequency_cm-1": 64, "speed_km_per_s": 6.1, "lifetime_ps": 30, "percent_of_heat": 2.1}, {"branch": 5, "at": "q = (1/7, 1/3, 1/13)", "equivalent_wavevectors": 8, "frequency_cm-1": 92, "speed_km_per_s": 4.5, "lifetime_ps": 21, "percent_of_heat": 2.1}, {"branch": 1, "at": "q = (0, 1/3, 1/13)", "equivalent_wavevectors": 4, "frequency_cm-1": 50, "speed_km_per_s": 4.0, "lifetime_ps": 46, "percent_of_heat": 2.1}], "heat_capacity_weighted_anharmonic_linewidth_percent_of_frequency": 0.94, "cubic_forces_at_classical_thermal_displacements_percent_of_harmonic": 16, "four_phonon_percent_of_heat_carrying_phonons_scattering": 4, "tunnelling_percent_of_conductivity": 3}, "structure": {"cell": {"a": 6.021, "b": 11.636, "c": 3.617}, "sites": [["Dy", "4g", 0.1273, 0.1494, 0], ["W", "4g", 0.1299, 0.416, 0], ["B", "4h", 0.0239, 0.6931, 0.5], ["B", "4h", 0.1137, 0.5473, 0.5], ["B", "4h", 0.1339, 0.9681, 0.5], ["B", "4h", 0.2136, 0.8138, 0.5]], "relaxed_in": "r²SCAN", "starting_structure": "a calculated one from the Materials Project"}, "ground_state": {"method": "r²SCAN", "program": "our DFT code", "energy_above_hull_meV_per_atom": 0, "magnetic_order_without_4f_moments": "none"}, "notes_on_the_results": {"notes": ["The conductivity would be 4% higher without four-phonon scattering, and unchanged in the relaxation-time approximation.", "Our own correction for the longest sound waves, which phono3py's mesh samples poorly, gives 14% of the conductivity.", "The grains' walls are taken to scatter every phonon. The conductivity in grains includes 0.42 W/(m K) of tunnelling, which was calculated again with the walls' scattering added to the modes' widths. The values by axis within one grain include tunnelling.", "By the fitted force constants, the lowest optical mode at Γ is 98 cm⁻¹, moving the atoms mostly along a, with 50% of its kinetic energy on Dy and 45% on W; and the lowest mode of the waves that double the cell, at q = (0, 1/2, 0), is 63 cm⁻¹, moving the atoms mostly along c, with 46% of its kinetic energy on W and 45% on Dy. A mode can be low because its atoms are heavy, so these shares needn't show which atom is held most loosely.", "A separate calculation of its harmonic spectrum, by frozen waves, found no imaginary mode at its own wavevectors."]}, "run_times": {"this_property": ["Drawing of randomly displaced supercells: 3 s on 4 vCPUs (AMD EPYC).", "Our DFT code, r²SCAN single point, 62 runs: from 17 s (72 atoms, 28 k-points) to 1.9 min (120 atoms, 36 k-points) on 16 vCPUs, summing to 40 min.", "Our DFT code, r²SCAN DFPT permittivity and Born charges with their ground state (24 atoms, 162 k-points, 400-point k-mesh for the field's response in a reduced basis): 6.6 min on 16 vCPUs (AMD EPYC).", "Our DFT code, r²SCAN DFPT permittivity and Born charges with their ground state (24 atoms, 616 k-points, 9,504-point k-mesh for the field's response in a reduced basis): 13 min on 32 vCPUs (AMD EPYC).", "phono3py and FourPhonon, phonon Boltzmann transport with three-phonon scattering and randomly sampled four-phonon processes, after a fit of force constants to given forces (24 atoms, 273 three-phonon q-points): 4.3 min on 16 vCPUs (AMD EPYC).", "Together these used 20 vCPU-hours."]}}